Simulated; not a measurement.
{"formula": "Rb3Mn2Cl7", "space_group": "I4/mmm", "property": "surface energy and band edges", "of": {"face": "(1 0 1)", "termination": "half a plane of Rb, with Cl at 0.47 Å, Rb at 0.90 Å and Cl at 1.51 Å beneath it as cut"}, "method": {"name": "r²SCAN+U+rVV10 (U = 1.7 eV on Mn) on a slab, with HSE06 for the band edges that are marked so", "program": "dft", "known_error": "Magnets with a gap are untested, and on ten faces of other crystals ionisation energies were on average 0.8 eV too low in r²SCAN and 0.4 eV off in HSE06, and up to 1.7 and 1.1 too low. No slab in those tests had a U."}, "notes": ["The slab was started in the crystal's magnetic order, and no other was tried at the face.", "The band edges are the crystal's own, and leave out the face's states in the gap.", "The moments are sizes, for each element's outermost atoms, however deep those lie. Each is within a sphere whose radius is about 0.4 of its atom's shortest bond, so a change in that bond at the face changes the value by that alone.", "The cut leaves half of one plane on each side, and a face that ends in a whole plane can have very different values.", "The cut breaks 18.0 Rb–Cl (3.38 to 3.57 Å) and 3.0 Mn–Cl (2.52 Å) bonds per nm², for the two new faces together.", "With a U, the d or f electrons at a face may have several states, and no other was sought.", "The slab is bare and stoichiometric. A learned potential (PET-OMat) chose its cut and starting positions, from which r²SCAN+U+rVV10 relaxed it, with its middle held. A reconstruction may have been missed.", "The remaining notes are on the crystal's structure and ground state.", "In our tests on five chlorides and bromides, the gap in r²SCAN with a U was up to 1.5 eV too narrow.", "r²SCAN+U+rVV10 can choose the wrong magnetic order, or give one to a crystal that really has none."], "caution": "Some of these results are doubtful; see the notes after them.", "structure": {"cell": {"a": 5.03, "c": 26.048}, "sites": [["Rb", "2a", 0, 0, 0], ["Rb", "4e", 0, 0, 0.1815], ["Mn", "4e", 0, 0, 0.4015], ["Cl", "2b", 0, 0, 0.5], ["Cl", "4e", 0, 0, 0.3057], ["Cl", "8g", 0, 0.5, 0.0947]], "relaxed_in": "r²SCAN+U+rVV10 (U = 1.7 eV on Mn)", "starting_structure": "a calculated one from the Materials Project", "slab": {"atoms": 120, "thickness_A": 24.7, "surface_cell": {"a": 10.06, "b": 13.5, "gamma": 100.7}}}, "values": {"surface_energy_J_per_m2": 0.32, "ionisation_energy_eV": 6.02, "electron_affinity_eV": 1.3, "ionisation_energy_hse06_eV": 6.55, "electron_affinity_hse06_eV": 1.09, "gap_at_face_eV": 4.56, "empty_surface_states_below_conduction_bottom_eV": 0.16, "tensile_surface_stress_averaged_over_directions_N_per_m": 0.2, "outer_atoms_move_out_from_slab_middle_A": {"Rb": -0.33}, "moment_within_spheres_of_topmost_atoms_μB": {"Mn": 4.39}, "their_moment_within_spheres_in_the_crystal_μB": {"Mn": 4.44}}, "ground_state": {"method": "r²SCAN+U+rVV10", "program": "dft", "energy_above_hull_meV_per_atom": 0, "magnetic_order": "antiferromagnetic"}, "notes_on_the_results": {"notes": ["The lowest of the face's empty states lies only 1.47 eV under the vacuum level, and so may reach well outside the face.", "Another cut of this face gives 0.33 J/m².", "The remaining notes are on the crystal's structure and ground state.", "Learned potentials relaxed some other structures of this formula and put them higher, and DFT didn't calculate them, so one may still be lower."]}, "run_times": {"this_property": ["The learned potential PET-OMat, first guess at the structure, which DFT may not use (24 atoms): 11 s on 4 vCPUs (AMD EPYC).", "The learned potential PET-OMat, screening and relaxations of candidate slabs, 4 runs: from 3.1 min (at most 96 atoms, 1 face) to 6.8 min (at most 200 atoms, 3 faces) on 16 vCPUs, summing to 19 min.", "r²SCAN+U+rVV10 relaxation in a fixed cell, 2 runs (spin-polarised, cell with vacuum): 20 s (24 atoms, 9 k-points, 5 steps) and 1.9 min (48 atoms, 6 k-points, 7 steps) on 16 vCPUs (AMD EPYC).", "r²SCAN+U+rVV10 single point, 4 runs (24 atoms, spin-polarised): from 22 s (24 k-points) to 40 s (20 k-points) on 4 vCPUs (Intel Xeon), summing to 2.0 min.", "r²SCAN+U+rVV10 single point (48 atoms, 6 k-points, spin-polarised, cell with vacuum): 4 s on one H100 GPU.", "r²SCAN+U+rVV10 relaxation in a fixed cell, 8 runs (spin-polarised, cell with vacuum): from 76 s (48 atoms, 9 k-points, 2 steps) to 6.5 min (120 atoms, 4 k-points, 6 steps) on 16 vCPUs (Intel Xeon), summing to 26 min.", "r²SCAN+U+rVV10 single point, 12 runs (spin-polarised, cell with vacuum): from 22 s (72 atoms, 2 k-points) to 3.4 min (120 atoms, 4 k-points) on 16 vCPUs, summing to 18 min.", "r²SCAN+U+rVV10 single point (24 atoms, 4 k-points, spin-polarised, cell with vacuum): 33 s on 4 vCPUs (Intel Xeon).", "r²SCAN+U+rVV10 single point with band energies, 6 runs (spin-polarised): from 9 s (24 atoms, 15 k-points, bands at 1 k-point) to 7.2 min (120 atoms, 4 k-points, bands at 14 k-points, cell with vacuum) on 16 vCPUs, summing to 20 min.", "HSE06 single point with band energies (24 atoms, 15 k-points, bands at 4 k-points, spin-polarised): 58 s on 32 vCPUs (Intel Xeon).", "HSE06 single point, 5 runs (spin-polarised, cell with vacuum): from 83 s (24 atoms, 4 k-points) to 8.1 min (72 atoms, 2 k-points) on 16 vCPUs, summing to 20 min.", "Together these used 29 vCPU-hours and 4 s of an H100.", "These runs were for 5 cuts of its faces together."]}}